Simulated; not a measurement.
{"formula": "SrZnOSe", "space_group": "P6_3mc", "property": "infrared spectrum", "method": {"name": "r²SCAN, from the harmonic vibrations at Γ and the Born charges", "program": "dft", "known_error": "In our tests of r²SCAN on 200 measured infrared and Raman lines of 41 crystals, half of the frequencies were within 1.6% and nine in ten within 7%, soft ones worst, but no intensity was compared with a measurement."}, "notes": ["By symmetry, the optical modes are 4E2, seen in Raman spectra alone; 3A1 + 3E1, seen in both Raman and infrared spectra; and 4B1, seen in neither.", "Only a few kinds of bond are examined in naming a mode's motion, so it may also stretch others.", "The lines are at their harmonic, transverse frequencies. Stability away from Γ wasn't calculated. Intensities are areas, averaged over directions and for a mole of the formula as it's written. A relative one has the largest as 100, and is null where symmetry forbids the line. Brackets give the direction of the field that is absorbed. Only the main shares of the kinetic energy are given.", "The remaining notes are on the crystal's structure and ground state.", "The gap in r²SCAN is typically 20 to 30% too narrow, by our tests."], "structure": {"cell": {"a": 4.019, "c": 11.812}, "sites": [["Sr", "2b", "1/3", "2/3", 0], ["Zn", "2a", 0, 0, 0.2188], ["O", "2a", 0, 0, 0.059], ["Se", "2b", "1/3", "2/3", 0.298]], "relaxed_in": "r²SCAN", "starting_structure": "a calculated one, made by putting other elements into a structure from the Materials Project or the Crystallography Open Database and relaxing it with the learned potential PET-OMat"}, "values": {"infrared_active_lines": 6, "strongest_line_cm-1": 327, "its_intensity_km_per_mol": 690, "total_intensity_km_per_mol": 1621, "highest_polar_longitudinal_frequency_cm-1": 603, "lines": [{"frequency_cm-1": 54, "symmetry": "E2", "relative_intensity": null, "raman_active": true, "kinetic_energy": "Zn 36%, Se 34%, Sr 26%"}, {"frequency_cm-1": 75, "symmetry": "E2", "relative_intensity": null, "raman_active": true, "kinetic_energy": "Sr 63%, Se 18%"}, {"frequency_cm-1": 92, "symmetry": "E1 (⊥ c)", "relative_intensity": 1, "raman_active": true, "kinetic_energy": "Sr 53%, Zn 22%, Se 20%"}, {"frequency_cm-1": 97, "symmetry": "B1", "relative_intensity": null, "raman_active": false, "kinetic_energy": "Zn 41%, Se 30%, Sr 21%"}, {"frequency_cm-1": 128, "symmetry": "B1", "relative_intensity": null, "raman_active": false, "kinetic_energy": "Sr 58%, Se 42%"}, {"frequency_cm-1": 129, "symmetry": "A1 (∥ c)", "relative_intensity": 17, "raman_active": true, "kinetic_energy": "Sr 54%, Se 45%"}, {"frequency_cm-1": 167, "symmetry": "E1 (⊥ c)", "relative_intensity": 47, "raman_active": true, "kinetic_energy": "Zn 52%, Se 48%", "motion": "stretches Zn–Se"}, {"frequency_cm-1": 167, "symmetry": "E2", "relative_intensity": null, "raman_active": true, "kinetic_energy": "Zn 52%, Se 48%", "motion": "stretches Zn–Se"}, {"frequency_cm-1": 199, "symmetry": "A1 (∥ c)", "relative_intensity": 0, "raman_active": true, "kinetic_energy": "Zn 60%, Se 23%", "motion": "shifts ZnO groups"}, {"frequency_cm-1": 208, "symmetry": "B1", "relative_intensity": null, "raman_active": false, "kinetic_energy": "Zn 47%, Se 28%, Sr 20%"}, {"frequency_cm-1": 327, "symmetry": "E1 (⊥ c)", "relative_intensity": 100, "raman_active": true, "kinetic_energy": "O 88%", "motion": "turns ZnO groups"}, {"frequency_cm-1": 329, "symmetry": "E2", "relative_intensity": null, "raman_active": true, "kinetic_energy": "O 89%", "motion": "turns ZnO groups"}, {"frequency_cm-1": 537, "symmetry": "A1 (∥ c)", "relative_intensity": 70, "raman_active": true, "kinetic_energy": "O 86%", "motion": "stretches Zn–O"}, {"frequency_cm-1": 604, "symmetry": "B1", "relative_intensity": null, "raman_active": false, "kinetic_energy": "O 87%", "motion": "stretches Zn–O"}]}, "ground_state": {"method": "r²SCAN", "program": "dft", "energy_above_hull_meV_per_atom": 0, "magnetic_order": "none"}, "notes_on_the_results": {"notes": ["The Born charges, as means over directions and each element's atoms, are 2.50 for Sr, 2.01 for Zn, −2.39 for O and −2.12 for Se. A line's dipole needn't follow from the mean Born charges, since their principal values run from −2.43 to −1.51 for Se."]}, "run_times": {"this_property": ["r²SCAN DFPT Γ-point phonons, permittivity and Born charges with their ground state (8 atoms, 147 k-points, further k-points of its own for the field's response): 37 s on 16 vCPUs (AMD EPYC)."]}}